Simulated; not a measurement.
{"formula": "Sc2Zn4Al3", "space_group": "Cmce", "property": "optical response and colour of a metal", "method": {"name": "r²SCAN", "program": "dft", "known_error": "In our tests on 21 metals, its reflectance near 633 nm missed the measured one by 4 percentage points in the median, but by 19 to 28 in copper, TiN and AuAl₂, and in an earlier test by 38 in VN."}, "notes": ["The spectrum is that of independent particles, without local fields or spin–orbit coupling. The free electrons' damping isn't calculated, but taken as 0.1 eV. The transitions between bands are smeared by 0.1 eV, and their lifetimes, which would smooth peaks and dips, are left out.", "A reflectance is a flat surface's at normal incidence, and the colour is that of its mirror reflection in daylight. They and ε are means over polarisations. The film is free-standing and has that mean ε, and the sunlight is AM1.5G. The sphere is far smaller than the wavelength, and a value for a range is a mean over photon energy. The dip is the lowest clear local minimum from 390 to 750 nm, and its place is only rough.", "The lowest plasmon is taken as the first energy at which ε₁ rises through zero with an ε₂ under 2, or under 5 if that zero is sharp. The strongest peak of energy loss can lie far higher. Over 8 eV ε₁ often grazes zero, so the plasmon can be many eV wide, and another zero could have counted. Its energy hasn't been tested against measurement."], "structure": {"cell": {"a": 5.51, "b": 15.069, "c": 7.295}, "sites": [["Sc", "8f", 0, 0.0984, 0.3927], ["Zn", "8e", 0.25, 0.4306, 0.25], ["Zn", "8f", 0, 0.1677, 0.0134], ["Al", "4a", 0, 0, 0], ["Al", "8e", 0.25, 0.2598, 0.25]], "relaxed_in": "r²SCAN", "starting_structure": "a calculated one from the Alexandria database"}, "values": {"unscreened_plasma_energy_of_free_electrons_eV": 3.96, "least_unscreened_plasma_energy_over_polarisations_eV": 3.01, "polarisation_of_plasmon_and_onset": "along a", "lowest_plasmon_eV": 14.01, "interband_onset_eV": null, "reflectance_percent": {"450 nm": 55, "550 nm": 57, "633 nm": 60, "650 nm": 60}, "permittivity_at_633_nm": {"ε1": -4.6, "ε2": 24}, "dip_in_reflectance": {"wavelength_nm": 400, "reflectance_percent": 53}, "interband_ε2": {"0.5 eV": 97, "0.75 eV": 50, "1 eV": 41, "1.25 eV": 33, "1.5 eV": 25, "2 eV": 23, "3 eV": 15, "5 eV": 8.9}, "plasmonic_quality_−ε1/ε2_at_633_nm": 0.2, "colour_CIELAB": {"L*": 81, "a*": 1, "b*": 2, "C*": 3}, "sunlight_absorbed_by_an_opaque_piece_percent": 36, "daylight_through_a_10_nm_film_percent": 21, "width_of_hyperbolic_range_eV": 0.0, "absorption_of_a_small_sphere_in_water_um2_per_um3": {"400 to 700 nm": 14, "700 to 1350 nm": 4.7}, "mean_interband_ε2_from_800_to_2500_nm": 44}, "ground_state": {"method": "r²SCAN", "program": "dft", "energy_above_hull_meV_per_atom": 81, "magnetic_order": "none"}, "notes_on_the_results": {"notes": ["The free electrons' plasma energy is 3.96 eV (4.7 along a, 3.0 along b and 3.9 along c). The plasmon is given for light polarised along a, where the crystal conducts best. With the transitions between bands, the lowest plasmon lies at 14.01 eV, where that polarisation's ε₁ rises through zero and ε₂, with the free electrons' part, is 0.32.", "For light polarised along a, the ε₂ of the transitions between bands is already over 1 at 0.3 eV, the lowest energy that is looked at, so no onset is given. A clear window, in which it stays under 1 just above the plasmon, is looked for only where the plasmon lies under 5 eV.", "At 633 nm, depending on the polarisation, it reflects 58% along a, 61% along b and 61% along c, a contrast of 3 points.", "The absorption of a small sphere of it in water has no strong, clear peak between 0.5 and 5 eV, but rises to 48 μm² per μm³ by 5 eV. The sphere's plasmon needs ε₁ near −3.5 and a small ε₂."]}, "run_times": {"this_property": ["r²SCAN single point with independent-particle optics (18 atoms, 216 k-points, 108-point k-mesh for the optics, 192 bands, k·p interpolation between the k-points): 42 s on 16 vCPUs (AMD EPYC)."]}}